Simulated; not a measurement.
{"formula": "C7H9N", "space_group": "P4_3", "property": "orbital make-up of the electronic states", "method": {"name": "r²SCAN+rVV10, with Löwdin's projections of the states", "program": "our DFT code", "known_error": "In our tests on 61 crystals, our DFT code and VASP agreed within 0.05 eV on a centre and 1 point on a share nine times in ten, but another choice of orbitals often changes a share by 10 to 60% of itself, and typically moves a centre by 0.1 eV, or by 0.3 for an early metal's d and 0.7 for a metal's p."}, "notes": ["Our DFT code projects the states on free atoms' orbitals, made orthogonal by Löwdin's method, and our own script averages over energy, so counts and shares are approximate.", "A shell's centre is the mean energy of the middle 80% of its filled states, over all its element's atoms, and its marks are the means around their 10% and 90% points. Its count includes its share of the bonds, so a formally empty shell has one too.", "Energies are from the valence-band top, and states are counted down to −12 eV. A shell may have gaps between its marks, so its centre is a mean and needn't be a level. Weight in a distant band can pull a mark far out, and the centre too.", "The shares of the highest filled and the lowest empty state are means over any states that are degenerate with them. Those within 0.3 eV can differ, since a flatter band nearby can outweigh that state.", "The rest of the states lies in shells that aren't named, such as most elements' outer s, or in no orbital, as between the atoms.", "The remaining notes are on the crystal's structure and ground state.", "In a crystal of molecules, the gap in r²SCAN+rVV10 was typically 35 to 45% narrower than by G₀W₀ in our tests."], "caution": "Some of these results are doubtful; see the notes after them.", "values": {"filled_shells": {"C 2p": {"electrons_per_atom": 2.9, "centre_eV": -4.56, "lower_mark_eV": -9.1, "upper_mark_eV": -0.9}, "H 1s": {"electrons_per_atom": 0.7, "centre_eV": -5.68, "lower_mark_eV": -10.4, "upper_mark_eV": -2.8}, "N 2p": {"electrons_per_atom": 4.2, "centre_eV": -3.96, "lower_mark_eV": -8.2, "upper_mark_eV": -0.2}}, "shares_within_0.3_eV_of_the_valence_band_top_percent": {"N 2p": 72, "C 2p": 18, "H 1s": 4, "the rest": 6}, "shares_within_0.3_eV_of_the_conduction_band_bottom_percent": {"C 2p": 88, "H 1s": 3, "N 2p": 1, "the rest": 8}, "shares_of_the_highest_filled_state_percent": {"N 2p": 75, "C 2p": 15, "H 1s": 4, "the rest": 6}, "shares_of_the_lowest_empty_state_percent": {"C 2p": 90, "H 1s": 2, "the rest": 8}}, "structure": {"cell": {"a": 10.331, "c": 5.338}, "sites": [["C", "4a", 0.0035, 0.2241, 0.0085], ["C", "4a", 0.0984, 0.3356, 0], ["C", "4a", 0.0964, 0.4207, 0.7973], ["C", "4a", 0.1828, 0.5237, 0.7839], ["C", "4a", 0.189, 0.356, 0.1899], ["C", "4a", 0.2715, 0.5447, 0.9759], ["C", "4a", 0.2744, 0.4599, 0.1785], ["H", "4a", 0.0325, 0.146, 0.3604], ["H", "4a", 0.0255, 0.4076, 0.6492], ["H", "4a", 0.0471, 0.1399, 0.9157], ["H", "4a", 0.0804, 0.7498, 0.393], ["H", "4a", 0.0793, 0.7408, 0.8494], ["H", "4a", 0.1809, 0.5871, 0.6221], ["H", "4a", 0.1908, 0.2915, 0.3505], ["H", "4a", 0.3377, 0.6262, 0.969], ["H", "4a", 0.3434, 0.4755, 0.3287], ["N", "4a", 0.0419, 0.8174, 0.7548]], "relaxed_in": "r²SCAN+rVV10", "starting_structure": "a measured one from the Crystallography Open Database"}, "ground_state": {"method": "r²SCAN+rVV10", "program": "our DFT code", "energy_above_hull_meV_per_atom": 129, "magnetic_order": "none"}, "notes_on_the_results": {"notes": ["What a shell has below the lowest energy that is counted, as in the 2s bands of N, O and F, is left out, so its count can be short. That limit may run through a band here, so the marks and centres of H 1s may depend on it.", "The remaining notes are on the crystal's structure and ground state.", "Its volume ends 8% smaller than in the measured structure from which it began. The calculation leaves out thermal and zero-point expansion."]}, "run_times": {"this_property": ["Our DFT code, r²SCAN+rVV10 single point with density of states (68 atoms, 45 k-points, 396-point k-mesh for the density of states): 2.5 min on 16 vCPUs (Intel Xeon)."]}}